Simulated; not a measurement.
{"formula": "PtSi3As2", "space_group": "P1", "property": "band gap under pressure", "method": {"name": "r²SCAN, from cells of slightly less and more volume with the shape and atoms relaxed, at 0 K", "program": "dft", "known_error": "In our tests of r²SCAN on nine mostly stiff crystals without moments, the gap's dE/d ln V was on average 1.0 eV from the measured one and its dE/dP 7 meV per GPa, though a soft crystal's error per GPa can be many times that."}, "notes": ["The slopes leave out spin–orbit coupling, which can change them."], "structure": {"cell": {"a": 4.981, "b": 5.672, "c": 8.334, "alpha": 91.86, "beta": 93.25, "gamma": 108.06}, "sites": [["Pt", "1a", 0, 0, 0], ["Pt", "1a", 0.1417, 0.277, 0.428], ["Si", "1a", 0.1945, 0.7468, 0.8361], ["Si", "1a", 0.3239, 0.0518, 0.2341], ["Si", "1a", 0.4845, 0.312, 0.6563], ["Si", "1a", 0.7251, 0.6182, 0.102], ["Si", "1a", 0.8125, 0.2491, 0.1872], ["Si", "1a", 0.8188, 0.9044, 0.5021], ["As", "1a", 0.3373, 0.4081, 0.9124], ["As", "1a", 0.4394, 0.6853, 0.3144], ["As", "1a", 0.6402, 0.9866, 0.7515], ["As", "1a", 0.9402, 0.5613, 0.5942]], "relaxed_in": "r²SCAN", "starting_structure": "a calculated one from the Alexandria database"}, "values": {"gap_slope_with_pressure_meV_per_GPa": 14.0, "gap_slope_with_log_volume_eV": -1.64, "least_direct_gap_slope_with_log_volume_eV": -3.47, "hydrostatic_bulk_modulus_GPa": 117}, "ground_state": {"method": "r²SCAN", "program": "dft", "energy_above_hull_meV_per_atom": 0, "band_gap_eV": 0.51, "band_gap_with_spin_orbit_eV": 0.51, "magnetic_order": "none"}, "notes_on_the_results": {"notes": ["With 2% less and more volume (steps of 0.02 in ln V), and the shape and atoms relaxed, the pressure changes by +2.45 and −2.22 GPa, which is a bulk modulus of 117 GPa. Each 1% of volume changes a by 0.37%, b by 0.30% and c by 0.33%, and the angles too.", "The r²SCAN gap changes by +31 meV when squeezed and by −35 meV when stretched, so dE/d ln V is −1.64 eV and dE/dP is 14.0 meV per GPa.", "The least direct gap changes by +70 meV when squeezed and by −69 meV when stretched, so its dE/d ln V is −3.47 eV and its dE/dP is 29.7 meV per GPa.", "The remaining notes are on the crystal's structure and ground state.", "At its size, the gap in r²SCAN is typically 20 to 40% too narrow, by our tests, and can be under half the real one."]}, "run_times": {"this_property": ["r²SCAN relaxation in a fixed cell, 9 runs (12 atoms, 192 k-points): from 19 s (1 step) to 62 s (4 steps) on 16 vCPUs (AMD EPYC), summing to 6.7 min.", "r²SCAN single point with band energies, 3 runs (12 atoms, bands at 96 k-points): from 17 s (120 k-points) to 20 s (108 k-points) on 16 vCPUs (AMD EPYC), summing to 57 s.", "Together these used 2.0 vCPU-hours."]}}